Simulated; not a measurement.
{"formula": "Pt8Ga2Sn", "space_group": "C2/m", "property": "orbital make-up of the electronic states", "method": {"name": "r²SCAN, with Löwdin's projections of the states", "program": "our DFT code", "known_error": "In our tests on 61 crystals, our DFT code and VASP agreed within 0.05 eV on a centre and 1 point on a share nine times in ten, but another choice of orbitals often changes a share by 10 to 60% of itself, and typically moves a centre by 0.1 eV, or by 0.3 for an early metal's d and 0.7 for a metal's p."}, "notes": ["Our DFT code projects the states on free atoms' orbitals, made orthogonal by Löwdin's method, and our own script averages over energy, so counts and shares are approximate.", "A shell's centre is the mean energy of the middle 80% of its filled states, over all its element's atoms, and its marks are the means around their 10% and 90% points. Its count includes its share of the bonds, so a formally empty shell has one too.", "Energies are from the Fermi level, and states are counted down to −12 eV, or −17 for Ga 4s, Ga 4p, Sn 5s and Sn 5p. A shell may have gaps between its marks, so its centre is a mean and needn't be a level. Weight in a distant band can pull a mark far out, and the centre too.", "Densities of states are of both spins, and are converged to about 5%, except beside narrow peaks and in dips. Those at the Fermi level are averaged over about 0.1 eV, so beside a steep edge they take in its tail.", "The rest of the states lies in shells that aren't named, such as most elements' outer s, or in no orbital, as between the atoms. Most metals' empty p shells aren't projected on, so their neighbours' counts and shares take in part of that weight.", "These states are calculated without spin–orbit coupling, which would split Pt 5d and Sn 5p."], "values": {"filled_shells": {"Pt 5d": {"electrons_per_atom": 9.0, "centre_eV": -3.27, "lower_mark_eV": -5.7, "upper_mark_eV": -1.0}, "Ga 4s": {"electrons_per_atom": 1.1, "centre_eV": -7.85, "lower_mark_eV": -9.8, "upper_mark_eV": -2.8}, "Ga 4p": {"electrons_per_atom": 2.2, "centre_eV": -4.73, "lower_mark_eV": -7.8, "upper_mark_eV": -1.4}, "Sn 5s": {"electrons_per_atom": 1.4, "centre_eV": -8.52, "lower_mark_eV": -10.4, "upper_mark_eV": -2.5}, "Sn 5p": {"electrons_per_atom": 2.6, "centre_eV": -4.73, "lower_mark_eV": -7.2, "upper_mark_eV": -1.3}}, "states_at_the_fermi_level_per_eV_per_atom": 0.47, "mean_states_per_eV_per_atom_in_ranges_from_the_fermi_level": {"−1.5 to 0 eV": 0.88, "−0.3 to 0 eV": 0.61, "0 to 0.3 eV": 0.43, "0 to 1.5 eV": 0.35}, "shares_at_the_fermi_level_percent": {"Pt 5d": 73, "Ga 4p": 8, "Sn 5p": 4, "Ga 4s": 2, "Sn 5s": 2, "the rest": 11}, "states_at_the_fermi_level_per_eV_per_atom_of_its_element": {"Pt 5d": 0.48, "Ga 4s": 0.061, "Ga 4p": 0.2, "Sn 5s": 0.1, "Sn 5p": 0.2}}, "structure": {"cell": {"a": 14.274, "b": 3.955, "c": 6.397, "beta": 106.72}, "sites": [["Pt", "4i", 0.0957, 0, 0.4794], ["Pt", "4i", 0.1759, 0, 0.9398], ["Pt", "4i", 0.3327, 0, 0.7403], ["Pt", "4i", 0.4641, 0, 0.2647], ["Ga", "4i", 0.2903, 0, 0.3273], ["Sn", "2a", 0, 0, 0]], "relaxed_in": "r²SCAN", "starting_structure": "a calculated one from the Alexandria database"}, "ground_state": {"method": "r²SCAN", "program": "our DFT code", "energy_above_hull_meV_per_atom": 84, "magnetic_order": "none"}, "notes_on_the_results": {"notes": ["Within 1.5 eV of the Fermi level the density of states, per eV and atom and averaged over about 0.1 eV, is highest (1.33) at the lower end of that range. Within 1.5 eV of the Fermi level it is lowest (0.28) at +1.00 eV."]}, "run_times": {"this_property": ["Our DFT code, r²SCAN single point with density of states (11 atoms, 486 k-points, 3,179-point k-mesh for the density of states): 2.5 min on 16 vCPUs (Intel Xeon)."]}}